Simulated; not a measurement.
{"material": "Al0.75Sc0.25N with Mg on 12.5% of the cation sites and compensating vacancies on 4.17% of the N sites, stress-free", "series": ["Wurtzites with 6 Mg on cation sites and 2 anion vacancies, in a cell of 48 formula units, stress-free: the host changes", "Al0.75Sc0.25N with 3n Mg on cation sites and n anion vacancies, in a cell of 48 formula units, stress-free: the number n changes", "Al0.75Sc0.25N with 6 X on cation sites and 2 anion vacancies, in a cell of 48 formula units, stress-free: the element X changes"], "method": "Plane-wave PAW DFT in our DFT code, with static nuclei, in a neutral periodic cell of 48 formula units, Al30Sc12Mg6N46. Structures were searched with the learned potential PET-MAD, which also proposed the steps, and relaxed on r²SCAN+rVV10's forces at the k-point (¼, ¼, ¼). Values in r²SCAN, PBEsol and LDA are each relaxed again in that functional, on its own lattice, and HSE06's are single points on the r²SCAN+rVV10 structures. Energies, gaps and charges are taken on four k-points that include Γ, after a search for lower electronic states, which also tries spin in the main method, and in the others if the gap is narrow. A gap is between the last filled and the first empty level there, a defect's included. The smooth cutoff is centred at 570 eV, or 510 eV in HSE06. The cell's size and c/a are free, and it keeps its hexagonal shape. The cations are in one fixed quasi-random arrangement. Coordinations are Hoppe's effective ones, with their weighted bond lengths. The dopants' and vacancies' sites aren't searched again in the reversed state, so it can differ in energy. Uniform reversal is a climbing elastic band on which the columns of atoms along c are held in step. The atoms are otherwise free. A barrier is its top over the starting state. That top wasn't tested for a second unstable direction, so a lower way may lie beside it. The polarisation is half the charge that a reversal moves along c, by Berry phases. Those phases, and the images' and the reversed state's energies, are at (¼, ¼, ¼). The steepest slope is the field along c at which the band's own path would run downhill throughout. Nothing is relaxed in a field, so it only estimates the intrinsic coercive field. Real films switch by nuclei and moving walls, at lower fields. The free path holds no atoms, and its barrier depends on the cell's size. It was searched with PET-MAD, on which its way between the saddles rests. The other methods have only the saddle that is highest in the main one.", "known_errors": ["The checks against measurements give mean differences, for r²SCAN+rVV10 unless another method is named. Our marks were set beforehand. A value's is in brackets, and changes between compositions or stresses have to be within 50% of their size, with 80% going the right way.", "The polarisation, against the remanent one of AlScN, AlBN, AlYN, AlGdN, GaScN and ZnMgO films: 7% off on 15 values (mark 10%); the changes are 37% off; 6 of 6 go the right way. This met our marks.", "The steepest slope of a uniform reversal's energy against its polarisation, in stress-free cells, against alloy films' coercive fields: 4.0 times as large on 9 values (mark 50%). This missed our marks. In clamped AlScN it's 6 times. Films switch by nuclei and moving walls.", "That slope's relative changes, against those of coercive fields: the changes are 39% off; 12 of 14 go the right way. This met our marks.", "Barriers have no measured values. Other dopants weren't checked, nor the effects of vacancies.", "VASP's r²SCAN+rVV10 differs by 1% on 6 barriers (of 228 meV per formula unit on average).", "In undoped crystals, on 24 barriers (of 409 meV per formula unit on average), the differences from the RPA are 3% for r²SCAN+rVV10, 4% for r²SCAN, 8% for PBEsol, 4% for LDA and 2% for HSE06.", "The free path is searched twice, the second time harder, and the lower sound one is kept. ", "Our DFT code warns that the Berry phases' mesh is coarse, but 2×2×4 k-points changed 7 polarisations by 0.2% at most.", "Another quasi-random arrangement of the dopants changed 12 uniform barriers by 4% on average, and 19 meV per formula unit at most."], "doubts": ["Some of these results are doubtful; see the notes after them."], "starting_state": {"r²SCAN+rVV10": {"a_A": 3.272, "c_A": 4.998, "c_over_a": 1.528, "mean_u": 0.4046, "least_and_most_buckling_of_a_column_A": [-0.09, 0.68], "volume_per_cation_site_A3": 23.16, "by_element": {"Al": {"coordination": 3.9, "bond_A": 1.894, "bader_charge_e": 2.49}, "Mg": {"coordination": 3.6, "bond_A": 2.044, "bader_charge_e": 1.68}, "Sc": {"coordination": 3.8, "bond_A": 2.078, "bader_charge_e": 1.88}, "N": {"coordination": 3.8, "bond_A": 1.938, "bader_charge_e": -2.33}}}, "gap_eV": {"r²SCAN+rVV10": 1.7, "HSE06": 2.37}}, "uniform_reversal": {"by the layered hexagonal structure": {"motion": "Each buckled layer flattens, and buckles the other way.", "barrier_meV_per_formula_unit": {"r²SCAN+rVV10": 62.0, "r²SCAN": 70.4, "PBEsol": 40.7, "HSE06": 63.9}, "polarisation_uC_per_cm2": {"r²SCAN+rVV10": 99.2, "r²SCAN": 100.6, "PBEsol": 96.4}, "steepest_slope_as_a_field_there_and_back_MV_per_cm": {"r²SCAN+rVV10": [12.8, 5.1], "r²SCAN": [13.9, 6.4], "PBEsol": [9.3, 4.8]}, "reversed_state's_energy_meV_per_formula_unit": {"r²SCAN+rVV10": 9.5, "r²SCAN": 10.9, "PBEsol": 7.2}, "r²SCAN+rVV10": {"anions'_mean_travel_against_the_cations_A": 0.981, "effective_charge_of_an_anion_over_that_travel_e": -3.05, "images": {"charge_switched_uC_per_cm2": [0.0, 6.0, 13.7, 24.3, 38.6, 55.4, 91.3, 127.8, 151.0, 168.9, 182.2, 191.5, 198.4], "energy_meV_per_formula_unit": [0.0, 4.8, 18.0, 37.1, 54.7, 61.4, 45.6, 38.0, 35.2, 27.5, 19.6, 12.7, 9.5], "largest_force_left_eV_per_A": 0.05}}, "top": {"r²SCAN+rVV10": {"a_A": 3.389, "c_A": 4.46, "c_over_a": 1.316, "mean_u": 0.462, "least_and_most_buckling_of_a_column_A": [-0.12, 0.24], "volume_per_cation_site_A3": 22.18, "by_element": {"Al": {"coordination": 3.9, "bond_A": 1.923, "bader_charge_e": 2.5}, "Mg": {"coordination": 3.9, "bond_A": 2.053, "bader_charge_e": 1.69}, "Sc": {"coordination": 4.4, "bond_A": 2.1, "bader_charge_e": 1.87}, "N": {"coordination": 4.0, "bond_A": 1.969, "bader_charge_e": -2.34}}}, "gap_eV": {"r²SCAN+rVV10": 0.87, "HSE06": 1.46}}}}, "lowest_free_path_found": {"search": "PET-MAD relaxed 10 paths, towards 1 reversed state. The one that was kept, by its r²SCAN+rVV10 top, began as the route by the layered hexagonal structure, taken as a moving front. It has 2 high summits in PET-MAD, of which r²SCAN+rVV10 refined 1.", "barrier_meV_per_formula_unit": {"r²SCAN+rVV10": 34.0, "r²SCAN": 43.1, "PBEsol": 16.9, "LDA": 10.8, "HSE06": 36.7}, "r²SCAN+rVV10": {"barrier_eV_per_cell": 1.63, "barrier_over_the_lowest_uniform_one": 0.55, "columns_at_the_top": {"under a fifth of the way": 1, "on their way": 22, "over four fifths of the way": 1}}, "top": {"r²SCAN+rVV10": {"a_A": 3.392, "c_A": 4.427, "c_over_a": 1.305, "mean_u": 0.4786, "least_and_most_buckling_of_a_column_A": [-0.4, 0.3], "volume_per_cation_site_A3": 22.06, "by_element": {"Al": {"coordination": 4.0, "bond_A": 1.924, "bader_charge_e": 2.5}, "Mg": {"coordination": 4.1, "bond_A": 2.08, "bader_charge_e": 1.69}, "Sc": {"coordination": 4.5, "bond_A": 2.11, "bader_charge_e": 1.88}, "N": {"coordination": 4.1, "bond_A": 1.972, "bader_charge_e": -2.34}}}, "gap_eV": {"r²SCAN+rVV10": 1.03, "HSE06": 1.64}}}, "changes": {"from": "AlN with Sc on 25% of the cation sites, stress-free", "the barrier to uniform reversal by the layered hexagonal structure, in meV per formula unit": {"r²SCAN+rVV10": -55.4, "r²SCAN": -56.4, "PBEsol": -44.7, "HSE06": -51.4, "methods_agree_on_the_sign": "yes among these, but there is no value in LDA"}, "the barrier on the lowest free path found, in meV per formula unit": {"r²SCAN+rVV10": -41.2, "r²SCAN": -30.1, "PBEsol": -54.5, "LDA": -62.6, "HSE06": -35.6, "methods_agree_on_the_sign": "yes"}, "the polarisation that reverses by the layered hexagonal structure, in μC/cm²": {"r²SCAN+rVV10": -17.7, "r²SCAN": -16.7, "PBEsol": -19.2, "methods_agree_on_the_sign": "yes among these, but there is no value in LDA"}}, "r²SCAN+rVV10_structure_at_the_top_by_the_layered_hexagonal_structure": {"cell_A": [[10.167, 0.0, 0.0], [0.0, 11.74, 0.0], [0.0, 0.0, 8.919]], "fractional_positions": {"Al": "0.9965 0.0023 0.9882; 0.1584 0.2453 0.9901; 0.9936 0.1598 0.2403; 0.1705 0.4066 0.1978; 0.9916 0.0021 0.4870; 0.9960 0.1616 0.7351; 0.0005 0.5002 0.0030; 0.1590 0.9219 0.2419; 0.9736 0.5179 0.4821; 0.1574 0.7563 0.4932; 0.9959 0.6668 0.7279; 0.1581 0.9215 0.7339; 0.3354 0.1696 0.2485; 0.5010 0.4053 0.2438; 0.5100 0.2440 0.4927; 0.3389 0.4969 0.9924; 0.5016 0.7487 0.9832; 0.5052 0.9208 0.2388; 0.5035 0.7514 0.4940; 0.5002 0.9189 0.7383; 0.8385 0.2449 0.9815; 0.6683 0.1602 0.2395; 0.6699 0.9999 0.4934; 0.8284 0.2408 0.4976; 0.6729 0.1605 0.7396; 0.8383 0.7524 0.9873; 0.8340 0.9213 0.2478; 0.6665 0.4956 0.4419; 0.6740 0.7023 0.7429; 0.8404 0.9184 0.7280", "Mg": "0.1548 0.2329 0.4795; 0.1614 0.4156 0.7528; 0.0020 0.6735 0.2430; 0.8696 0.4007 0.7381; 0.6752 0.5012 0.9968; 0.8344 0.7555 0.4846", "Sc": "0.1554 0.7541 0.9786; 0.3286 0.0011 0.9871; 0.5030 0.2507 0.9827; 0.3355 0.9940 0.4812; 0.3246 0.1713 0.7242; 0.5064 0.4174 0.7259; 0.3313 0.6735 0.2319; 0.3343 0.5010 0.4751; 0.3311 0.6687 0.7333; 0.6743 0.9936 0.9795; 0.8393 0.4022 0.2346; 0.6674 0.6730 0.2368", "N": "0.9977 0.0003 0.2146; 0.1641 0.2467 0.2208; 0.9815 0.1595 0.4578; 0.9990 0.0028 0.7115; 0.1453 0.2502 0.7086; 0.9998 0.1648 0.9679; 0.1661 0.4178 0.9858; 0.0204 0.4895 0.2457; 0.1684 0.7662 0.2115; 0.0063 0.6709 0.4697; 0.1504 0.9164 0.4662; 0.0121 0.5095 0.6850; 0.1541 0.7590 0.7174; 0.9859 0.6532 0.9568; 0.1526 0.9268 0.9584; 0.3331 0.0037 0.2238; 0.5035 0.2457 0.2214; 0.3445 0.1741 0.4666; 0.5130 0.4096 0.4712; 0.3315 0.9902 0.7149; 0.5149 0.2449 0.7137; 0.3202 0.1764 0.9643; 0.4990 0.4254 0.9591; 0.3340 0.4804 0.2268; 0.5011 0.7636 0.2107; 0.3330 0.6787 0.4706; 0.5158 0.9101 0.4646; 0.3316 0.4926 0.7028; 0.5077 0.7594 0.7152; 0.3417 0.6575 0.9696; 0.4981 0.9062 0.9611; 0.6674 0.0000 0.2183; 0.8310 0.2331 0.2105; 0.6669 0.1626 0.4660; 0.8232 0.4135 0.4757; 0.6668 0.9977 0.7152; 0.8330 0.2339 0.7163; 0.6792 0.1683 0.9627; 0.8502 0.4100 0.9693; 0.6575 0.4917 0.2327; 0.8318 0.7643 0.2074; 0.6557 0.6523 0.4840; 0.8311 0.9280 0.4693; 0.8390 0.7568 0.7194; 0.6686 0.6730 0.9504; 0.8490 0.9116 0.9557"}}, "notes_on_the_results": {"doubts": ["In LDA, the reversed state of the route by the layered hexagonal structure flattened into the non-polar layered structure. It ended with a mean buckling of 0.05 Å the reversed way, 23 columns flat, and its atoms 0.13 Å rms sideways from their sites."]}, "run_times": ["one route's r²SCAN+rVV10 relaxations and elastic bands in our DFT code, with starts and steps from PET-MAD (94 atoms): 472 s on 8 vCPUs (AMD EPYC).", "a search for paths with PET-MAD, and its r²SCAN+rVV10 saddles in our DFT code, 2 runs (94 atoms): 2,270 to 4,337 s each on 16 vCPUs (AMD EPYC).", "r²SCAN+rVV10 single points in our DFT code, with a search for lower electronic states and Bader charges (94 atoms): 785 s on 8 vCPUs (AMD EPYC).", "the phases, bands and saddle relaxed again in r²SCAN, in our DFT code, with steps from PET-MAD (94 atoms): 859 s on 8 vCPUs (Intel Xeon).", "r²SCAN single points in our DFT code, with a search for lower electronic states (94 atoms): 573 s on 8 vCPUs (AMD EPYC 9755).", "the phases, bands and saddle relaxed again in PBEsol, in our DFT code, with steps from PET-MAD (94 atoms): 767 s on 8 vCPUs (Intel Xeon).", "PBEsol single points in our DFT code, with a search for lower electronic states (94 atoms): 186 s on 8 vCPUs (AMD EPYC).", "the phases, bands and saddle relaxed again in LDA, in our DFT code, with steps from PET-MAD (94 atoms): 399 s on 8 vCPUs (Intel Xeon).", "LDA single points in our DFT code, with a search for lower electronic states (94 atoms): 469 s on 8 vCPUs (Intel Xeon).", "HSE06 single points in our DFT code, with a search for lower electronic states (94 atoms): 3,556 s on 16 vCPUs (AMD EPYC).", "r²SCAN+rVV10 single points in our DFT code, with a search for lower electronic states and Berry phases (94 atoms): 942 s on 8 vCPUs (Intel Xeon).", "r²SCAN single points in our DFT code, with a search for lower electronic states and Berry phases (94 atoms): 568 s on 8 vCPUs (Intel Xeon).", "PBEsol single points in our DFT code, with a search for lower electronic states and Berry phases (94 atoms): 155 s on 8 vCPUs (Intel Xeon)."]}